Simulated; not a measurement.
{"step": "CH3Br* → CH3* + Br*", "face": "W(110)", "about": "Part of a network of reactions for the thermal atomic layer deposition of W on itself. The slab was cut from the crystal at rev-vdW-DF2's lattice (a = 3.172 Å), and is 6.7 Å thick, with its lowest 50% of atoms held. In rev-vdW-DF2's tests of this slab with Cl, CO and an adatom, a finer k-mesh than the energies' moved an energy of adsorption by up to 0.04 eV (2.1%), a wider cell (where the site was the same) by 0.010 eV (0.5%), and more held layers by 0.02 eV (0.8%), where the percentages are of those energies' mean size.", "method": "Plane-wave PAW DFT in our DFT code. rev-vdW-DF2 made the structures and vibrations, from starts that learned potentials proposed, and r²SCAN+rVV10, optB88-vdW and RPBE are single points on those structures. optB88-vdW is close kin to rev-vdW-DF2, so their agreement shows little, and RPBE has no dispersion, so it binds large fragments too weakly. A star marks what is adsorbed. Each fragment is alone in its cell on a clean face, where a film that grows is crowded and rough. Energies are electronic, with no zero-point energy unless they say so. The slab is W64, with its lowest 32 atoms held, in a cell of 1.14 nm² by 25 Å, with a dipole correction. Its k-mesh is 3×3 for structures and 3×3 for energies, which are extrapolated from a Gaussian smearing of 0.2 eV. Each energy had a search for lower electronic states. rev-vdW-DF2's also tested for a magnet, and the other methods have spin only where it found one. Wavenumbers are with the slab held still, so by the reduced mass the stretch of a bond to one of its atoms is too low, by up to about half where that atom is much the lighter. Reactants and products are each at their lowest found, and apart, from runs that aren't among those timed here. Free molecules and solids were relaxed in rev-vdW-DF2 too, in cells and meshes of their own, and each method has one cutoff for them and the slab. Atoms count as bonded within 1.22 times the sum of their covalent radii plus 0.1 Å, and hollows of different stacking aren't told apart.", "search": "The learned potential PET-MAD began 18 scans and 40 guesses with the bonds half made, and refined the lowest, which it also tried at 24 other places. Another learned potential climbed from 32 copies of the lowest tops. DFT tried 2 of the lowest paths, and a lower one may exist. Moves between sites and conformers are taken to be faster than the step. One calculator jumped between all these structures, which is the likely cause of any warning on its trajectory's energy.", "known_errors": ["Against 15 barriers of small molecules on Ru, Rh, Ir and NiAl, derived from measurements (three are those of functionals that match molecular beams, one of them RPBE), the mean absolute error was 0.41 eV (46% of the mean size) in rev-vdW-DF2, 0.50 (55%) in r²SCAN+rVV10, 0.35 (39%) in optB88-vdW and 0.16 (18%) in RPBE. On average rev-vdW-DF2 put the 7 from the gas 0.56 eV (77%) too low, the 5 splittings on the surface 0.29 eV (31%) too low and the 3 recombinations 0.28 eV (22%) too high. In rev-vdW-DF2, 29 differences between them of over 0.2 eV (0.87 on average) were 58% off, and 86% had the right sign. So rev-vdW-DF2 missed our pass mark (0.2 eV and 25%, with differences under 50% off and 85% right in sign). RPBE met it. Trends between faces are barely tested. No measured case had a halogen, a precursor or a large ligand, or was on Mo or a silicide.", "A random 162 steps were searched again on PET-MAD alone, about three times as hard and from another seed. In rev-vdW-DF2 its top was over 0.1 eV lower (about 14% of a typical barrier) in 24, and that much higher in 11. Only 10 of the lower ones were converged saddles that lead to the products, and those were at most 0.5 eV lower.", "As a test of the program alone, VASP made r²SCAN+rVV10 single points on the same structures for 1099 steps of smaller fragments without spin. Its barriers differed from our DFT code's by a mean 0.004 eV (0.6% of their mean size), and by at most 0.03."], "outcome": "The top is a saddle that was converged on DFT's forces, with a negative curvature along its mode. DFT relaxations from its two sides gave the structures before and after it. Those could stop at 0.05 eV/Å, so either may be a shelf and no true minimum.", "top_above_the_reactants_eV": {"RPBE": 0.33}, "top_above_the_free_molecule_eV": {"r²SCAN+rVV10": -0.71, "optB88-vdW": -0.55, "RPBE": 0.16, "signs": "differ, but only by RPBE's"}, "reaction_energy_eV": {"rev-vdW-DF2": -2.37, "r²SCAN+rVV10": -2.68, "optB88-vdW": -2.27, "RPBE": -2.09, "range": "0.59 eV, 25% of their mean size (0.41 eV without RPBE)", "signs": "agree"}, "rates": {"about": "By transition-state theory, at kT/h over the highest in free energy of the top and the two sides, with no tunnelling, diffusion or count of equivalent paths. Where two fragments meet, a constant is per site, and is to be multiplied by both coverages. The adsorbate's atoms vibrate harmonically on a rigid slab, with imaginary modes and those under 50 cm⁻¹ raised to that, which understates the entropy of what is loosely bound.", "°C": [200, 300, 400], "forward": {"rev-vdW-DF2_zero_point_change_to_the_top_eV": -0.08, "rev-vdW-DF2_prefactor_over_the_top_at_300_°C_per_s": "1.0e+13", "log10_rate_constant_per_s": {"rev-vdW-DF2": [10.7, 11.2, 11.5], "r²SCAN+rVV10": [10.6, 11.1, 11.5], "optB88-vdW": [10.7, 11.2, 11.5], "RPBE": [10.2, 10.7, 11.1], "range": [0.5, 0.5, 0.4], "range_without_RPBE": [0.1, 0.1, 0.0]}}, "backward": {"rev-vdW-DF2_zero_point_change_to_the_top_eV": 0.0, "rev-vdW-DF2_prefactor_over_the_top_at_300_°C_per_s": "2.0e+14", "log10_rate_constant_per_s": {"rev-vdW-DF2": [-14.1, -9.1, -5.5], "r²SCAN+rVV10": [-17.5, -11.8, -7.9], "optB88-vdW": [-13.0, -8.2, -4.7], "RPBE": [-11.6, -7.0, -3.8], "range": [5.9, 4.8, 4.1], "range_without_RPBE": [4.5, 3.6, 3.2]}}, "from_the_gas": {"about": "Of an ideal gas that is trapped at every collision, and then either leaves or takes this step, on 15 sites a nm².", "collisions_per_site_and_s_at_10_Pa": [8300.0, 7500.0, 6900.0], "log10_chance_per_collision": {"rev-vdW-DF2": [0.0, 0.0, 0.0], "r²SCAN+rVV10": [0.0, 0.0, 0.0], "optB88-vdW": [0.0, 0.0, 0.0], "RPBE": [-3.7, -3.3, -3.0], "range": [3.7, 3.3, 3.0], "range_without_RPBE": [0.0, 0.0, 0.0]}}}, "in_rev-vdW-DF2": {"apart": {"CH3Br*": "Br to 2 W", "Br*": "Br to 3 W", "CH3*": "C to 3 W"}, "along_the_path": {"before": {"parting_C1–Br5_Å": 2.07, "bonded": "Br to 2 W"}, "top": {"eV_against_the_top_on_the_structures_mesh": 0.0, "parting_C1–Br5_Å": 2.53, "bonded": "Br to 3 W"}, "after": {"eV_against_the_top_on_the_structures_mesh": -2.41, "parting_C1–Br5_Å": 3.46, "bonded": "C to 3 W; H to 1 W (×2); Br to 3 W"}}, "at_the_top": {"bonds_to_the_slab_Å": {"Br5–W(s)": [2.69, 2.69, 2.72]}, "own_bonds_Å": {"C1–H2": 1.09, "C1–H3": 1.09, "C1–H4": 1.09}, "bader_charge_e": -0.4, "bader_charges_e": {"C1": -0.14, "H2": 0.04, "H3": 0.04, "H4": 0.04, "Br5": -0.39}, "work_function_eV": {"clean": 5.02, "with_it": 4.57}, "d_band_centre_of_the_bonded_atoms_when_clean_eV": 0.0, "largest_move_of_a_slab_atom_Å": 0.07, "wavenumbers_cm-1": "170i 35 69 70 110 152 157 487 505 873 1360 1362 3000 3158 3167", "structure_Å": "C1 0.00 0.00 3.40; H2 -0.51 0.29 4.32; H3 -0.07 -1.05 3.11; H4 0.93 0.51 3.17; Br5 -1.78 1.24 2.10; W(s) -3.15 0.22 0.01; W(s) -0.32 0.20 0.04; W(s) -1.28 2.86 0.01"}}, "notes": ["No barrier was sought between the gas and its adsorbed state."], "run_times": ["a search for a fragment's poses with the learned potential PET-MAD (69 atoms): 106 s on 16 vCPUs (AMD EPYC).", "a search for a step's saddles with the learned potential PET-MAD (69 atoms): 565 s on 16 vCPUs (Intel Xeon).", "rev-vdW-DF2 search for a saddle and its ends in our DFT code, with the learned potential PET-MAD choosing the steps, 2 runs (69 atoms): 693 to 1,244 s each on 16 vCPUs (AMD EPYC, Intel Xeon).", "rev-vdW-DF2 relaxation of a slab in our DFT code (64 atoms): 78 s on 16 vCPUs (Intel Xeon).", "rev-vdW-DF2 single point on a slab in our DFT code, with a search for lower electronic states, 3 runs (64 to 69 atoms): 122 to 417 s each on 16 vCPUs (AMD EPYC, Intel Xeon).", "r²SCAN+rVV10 single point on a slab in our DFT code, with a search for lower electronic states, 2 runs (64 to 69 atoms): 151 to 331 s each on 16 vCPUs (AMD EPYC, Intel Xeon).", "optB88-vdW single point on a slab in our DFT code, with a search for lower electronic states, 2 runs (64 to 69 atoms): 45 to 142 s each on 16 vCPUs (AMD EPYC, Intel Xeon).", "RPBE single point on a slab in our DFT code, with a search for lower electronic states, 2 runs (64 to 69 atoms): 29 to 111 s each on 16 vCPUs (AMD EPYC, Intel Xeon).", "searches for saddles and their ends with a learned potential, and not DFT (69 atoms): 22 s on one shared H100.", "rev-vdW-DF2 force constants of an adsorbate by finite differences in our DFT code (69 atoms): 2,763 s on 16 vCPUs (Intel Xeon)."]}